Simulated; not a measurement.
{"material": "TiIr on 3C-SiC(110)", "family": "contacts to silicon carbide", "design": {"semiconductor": "3C-SiC", "face": "(110)", "contact": "TiIr"}, "name": "TiIr on 3C-SiC(110)", "semiconductor": "3C-SiC", "semiconductor_face": "(110)", "contact": "TiIr", "contact_structure": "relaxed from COD 1523519", "contact_space_group": "P4/mmm", "spin": "none, so any magnetic order is left out", "terminating_element": null, "segregated_element": null, "method": "Periodic cells of alternating semiconductor and contact, each with two interfaces and its own orientation of the contact, which takes the strain. The learned potential PET-MAD chose each cell's endings and arrangement. Our DFT code then relaxed all but the semiconductor's middle in r²SCAN (PAW, 480 eV). A barrier joins r²SCAN's Fermi level to the bulk's HSE06 band edges through the electrostatic potential in that middle, with spin–orbit coupling in the valence edge. It and the interface energy are means of the cell's two interfaces. The interface energy is against the bulk semiconductor and a bulk supercell of the strained contact that is free to distort, at the chemical potentials given, which are in the middle of any range that is left free, and against the pure element for any added atoms. That supercell has the area in which the cell was searched, and is at least 8 Å thick. The interface energy with no reservoir has each cell at the potentials that favour it least, of those that the two crystals allow. A relaxation has settled once its forces are under 0.12 eV/Å and the next step promises under 0.03 eV, or once they are under 0.35 eV/Å and two steps have gained under 0.03 eV.", "check_against_measurements": {"summary": "This method failed its comparison with measurements on such contacts. Against 8 published barriers of cleanly laid or reacted contacts on bare 6H-SiC, it was 0.39 eV off (root mean square), and 0.18 eV too high on average. Seven more, on oxygen-covered 3C-SiC, were 0.71 eV too low. Over all 15, the difference between two contacts was 0.51 eV off, which is worse than the 0.41 eV of predicting none, and had the right sign in only 12 of 23 pairs that differ by 0.2 eV or more. Most compounds, and interface energies, are unchecked. The calculated gaps are 0.11 to 0.14 eV under the measured ones in Hara's thesis (Kyoto University). So these values are this method's, and aren't known to be a real contact's.", "properties": {}}, "notes": ["with one cell, the barrier is that of the arrangement found, and another search could give a different one", "every interface is clean and at 0 K; the search lets the outer 3 to 4 Å of each crystal mix, which for a reactive metal can take up most or all of the contact, as that may be only 11 Å thick", "the search is short and can miss the lowest arrangement, and the barriers have no image lowering or band bending", "the k-mesh is shifted to leave out the zone's centre, so states at a band's very edge aren't sampled; a negative barrier means that the Fermi level lies in the band, and its size is rough", "VASP supplied the band edges' small steps from the k-mesh to the true extrema, and the spin–orbit shift"], "electron_barrier_eV": 1.17, "hole_barrier_eV": 1.05, "hse06_band_gap_eV": 2.22, "interface_energy_J_per_m2": 0.82, "interface_energy_with_no_reservoir_J_per_m2": 0.82, "values_are": "means over the cells", "cells_without_a_result": 0, "barrier_standard_error_eV": 0.27, "barrier_standard_error_is": "from the 0.27 eV by which such a contact's cells usually scatter", "chemical_potentials_against_the_elements_eV": {"Si": -0.36, "C": -0.36, "Ti": -0.94, "Ir": -0.94}, "cells": [{"contact_face": "(101)", "contact_strains_percent": [5.2, -4.1], "area_angstrom2": 26.8, "formula": "C24Ir12Si24Ti12", "electron_barrier_eV": 1.17, "hole_barrier_eV": 1.05, "interface_energy_J_per_m2": 0.82, "k_mesh": [6, 6, 1], "largest_force_eV_per_angstrom": 0.096, "relaxation_settled": true, "thickest_mixed_layer_angstrom": 0.0, "contact_atoms": 24, "contact_atoms_over_3.6_angstrom_from_the_semiconductors": 16, "structure_from_the_learned_potential": {"lattice_angstrom": [[3.079, 4.354, 0.0], [-3.079, 4.354, 0.0], [1.536, 0.731, 32.45]], "species": ["Ti", "Ti", "Ir", "Ir", "Ir", "Ir", "Ti", "Ti", "Si", "Si", "C", "C", "C", "C", "Si", "Si", "Si", "C", "Si", "C", "Si", "C", "Si", "C", "Si", "C", "Si", "C", "Si", "C", "Si", "C", "Si", "C", "Si", "C", "Si", "C", "Si", "C", "Si", "C", "Si", "C", "Si", "C", "Si", "C", "Si", "Si", "C", "C", "C", "C", "Si", "Si", "Ti", "Ti", "Ir", "Ir", "Ir", "Ir", "Ti", "Ti", "Ir", "Ir", "Ti", "Ti", "Ir", "Ir", "Ti", "Ti"], "cartesian_positions_angstrom": [[0.004, 5.772, -12.871], [0.004, 1.418, -12.871], [1.544, 3.598, -12.892], [-1.534, 3.598, -12.892], [1.544, 5.75, -10.832], [-1.535, 5.75, -10.832], [0.002, 3.633, -10.363], [0.002, 7.987, -10.363], [-1.539, 2.158, -8.494], [-1.539, 6.512, -8.494], [0.0, 3.243, -8.393], [0.0, 7.596, -8.393], [1.539, 5.424, -6.937], [-1.539, 5.424, -6.937], [0.0, -0.005, -6.934], [0.0, 4.349, -6.934], [-1.538, 6.533, -5.396], [0.001, 7.62, -5.38], [-1.538, 2.179, -5.396], [0.001, 3.266, -5.38], [-3.079, 4.354, -3.848], [-1.539, 5.442, -3.848], [0.0, 4.354, -3.848], [1.539, 5.442, -3.848], [-1.539, 6.531, -2.309], [0.0, 7.619, -2.309], [-1.539, 2.177, -2.309], [0.0, 3.265, -2.309], [-3.079, 4.354, -0.77], [-1.539, 5.442, -0.77], [0.0, 4.354, -0.77], [1.539, 5.442, -0.77], [-1.539, 6.531, 0.77], [0.0, 7.619, 0.77], [-1.539, 2.177, 0.77], [0.0, 3.265, 0.77], [-3.079, 4.354, 2.309], [-1.539, 5.442, 2.309], [0.0, 4.354, 2.309], [1.539, 5.442, 2.309], [-1.539, 6.531, 3.848], [0.0, 7.619, 3.848], [-1.539, 2.177, 3.848], [0.0, 3.265, 3.848], [-3.079, 4.355, 5.397], [-1.539, 5.442, 5.379], [0.0, 4.355, 5.397], [1.539, 5.442, 5.379], [-1.539, 2.171, 6.934], [1.539, 2.171, 6.934], [-0.0, 7.599, 6.937], [-0.0, 3.245, 6.936], [1.54, 5.416, 8.39], [-1.538, 5.416, 8.39], [-3.078, 4.332, 8.495], [0.001, 4.332, 8.495], [1.542, 5.787, 10.363], [-1.537, 5.787, 10.363], [0.004, 7.901, 10.826], [0.004, 3.548, 10.826], [0.004, 5.781, 12.89], [0.004, 1.427, 12.89], [1.543, 3.622, 12.871], [-1.536, 3.622, 12.871], [0.005, 8.063, 15.014], [0.005, 3.71, 15.014], [-1.537, 5.915, 15.162], [1.541, 5.915, 15.162], [0.003, 6.438, 17.44], [0.003, 2.084, 17.44], [-1.539, 4.236, 17.285], [1.54, 4.236, 17.285]]}, "structure_relaxed_in_r2scan": {"lattice_angstrom": [[3.079, 4.354, 0.0], [-3.079, 4.354, 0.0], [1.538, 0.721, 32.429]], "species": ["Ti", "Ti", "Ir", "Ir", "Ir", "Ir", "Ti", "Ti", "Si", "Si", "C", "C", "C", "C", "Si", "Si", "Si", "C", "Si", "C", "Si", "C", "Si", "C", "Si", "C", "Si", "C", "Si", "C", "Si", "C", "Si", "C", "Si", "C", "Si", "C", "Si", "C", "Si", "C", "Si", "C", "Si", "C", "Si", "C", "Si", "Si", "C", "C", "C", "C", "Si", "Si", "Ti", "Ti", "Ir", "Ir", "Ir", "Ir", "Ti", "Ti", "Ir", "Ir", "Ti", "Ti", "Ir", "Ir", "Ti", "Ti"], "cartesian_positions_angstrom": [[0.002, 5.78, -12.84], [0.002, 1.426, -12.84], [1.541, 3.597, -12.893], [-1.538, 3.597, -12.893], [1.54, 5.69, -10.802], [-1.538, 5.69, -10.802], [0.001, 3.603, -10.345], [0.001, 7.957, -10.345], [-1.538, 2.173, -8.478], [-1.538, 6.527, -8.478], [0.001, 3.245, -8.383], [0.001, 7.599, -8.383], [1.54, 5.426, -6.939], [-1.539, 5.425, -6.939], [0.0, 0.0, -6.924], [0.001, 4.354, -6.925], [-1.54, 6.534, -5.394], [-0.0, 7.62, -5.381], [-1.539, 2.181, -5.394], [0.0, 3.267, -5.381], [-3.079, 4.354, -3.848], [-1.539, 5.442, -3.848], [0.0, 4.354, -3.848], [1.539, 5.442, -3.848], [-1.539, 6.531, -2.309], [0.0, 7.619, -2.309], [-1.539, 2.177, -2.309], [0.0, 3.265, -2.309], [-3.079, 4.354, -0.77], [-1.539, 5.442, -0.77], [0.0, 4.354, -0.77], [1.539, 5.442, -0.77], [-1.539, 6.531, 0.77], [0.0, 7.619, 0.77], [-1.539, 2.177, 0.77], [0.0, 3.265, 0.77], [-3.079, 4.354, 2.309], [-1.539, 5.442, 2.309], [0.0, 4.354, 2.309], [1.539, 5.442, 2.309], [-1.539, 6.531, 3.848], [0.0, 7.619, 3.848], [-1.539, 2.177, 3.848], [0.0, 3.265, 3.848], [-3.078, 4.359, 5.394], [-1.539, 5.444, 5.381], [0.0, 4.358, 5.394], [1.539, 5.444, 5.381], [-1.539, 2.177, 6.925], [1.54, 2.177, 6.925], [0.0, 7.602, 6.938], [0.0, 3.247, 6.939], [1.54, 5.422, 8.383], [-1.539, 5.422, 8.383], [-3.078, 4.35, 8.476], [0.001, 4.35, 8.476], [1.54, 5.761, 10.348], [-1.538, 5.761, 10.348], [0.001, 7.852, 10.799], [0.001, 3.498, 10.799], [0.001, 5.785, 12.889], [0.001, 1.431, 12.889], [1.54, 3.626, 12.839], [-1.538, 3.626, 12.839], [0.001, 8.039, 14.988], [0.001, 3.686, 14.988], [-1.538, 5.888, 15.145], [1.541, 5.888, 15.145], [0.001, 6.441, 17.443], [0.001, 2.087, 17.443], [-1.539, 4.234, 17.281], [1.54, 4.234, 17.281]]}}], "notes_on_the_results": {"notes": ["at this strain the contact's ideal crystal is unstable, and distorts in the cell as it does in the bulk; the interface energy is rough, since a thin film needn't distort just as that bulk does, and each 0.03 eV an atom between them is worth about 0.2 J/m², or 26% of the interface energy"]}, "run_times": ["structure search with the learned potential PET-MAD, 5 runs (72 to 198 atoms): 355 to 862 s each on 16 vCPUs (AMD EPYC).", "r²SCAN relaxation in our DFT code (72 atoms): 104 s on 16 vCPUs (Intel Xeon).", "r²SCAN single point in our DFT code (72 atoms): 185 s on 16 vCPUs (Intel Xeon).", "relaxation of the strained bulk contact with the learned potential PET-MAD (2 atoms): 10 s on 4 vCPUs (Intel Xeon).", "relaxations of a shaken bulk supercell with the learned potential PET-MAD (16 atoms): 24 s on 16 vCPUs (Intel Xeon).", "r²SCAN relaxation of a bulk supercell of the contact in our DFT code (16 atoms): 25 s on 16 vCPUs (Intel Xeon).", "r²SCAN single point of a bulk supercell of the contact in our DFT code, 2 runs (16 atoms): 13 to 45 s each on 16 vCPUs (AMD EPYC, Intel Xeon).", "r²SCAN single points of the bulk references in our DFT code (2 atoms): 3 s on 16 vCPUs (AMD EPYC)."]}